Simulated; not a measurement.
{"formula": "PbO", "space_group": "Pmn2_1", "property": "relaxed structure and formation energy", "method": {"name": "r²SCAN+rVV10", "program": "dft", "known_error": "On layered crystals in our tests, it missed measured formation enthalpies by 0.08 eV per atom and volumes by 1.9% on average. Its competing phases and elements may have used one too. Put on one zero, their energies agreed within 0.13 meV per atom in nine of ten, but about one magnetic run in fifty ended in another state."}, "notes": ["A learned potential took the relaxation's first steps, and DFT finished it. No distortion of lower symmetry was looked for, except any that an order of spins or orbitals brings, so the crystal may be unstable against one.", "The values with spin–orbit coupling rest on a further run, with no atom moved. All the others leave it out. In our tests on four compounds of Pb, formation energies lay 0.12 eV per atom below measured enthalpies on average without the coupling, and 0.03 below with it.", "The hull is built from a list of measured and predicted phases of these elements, in the same method. Most of those were relaxed by a learned potential and then loosely by DFT, which in a few left the potential's cell as it was.", "Without spin–orbit coupling, which lowers free atoms of Tl, Pb, Bi and Po, the cohesive energy is too high.", "The formation energy is relative to fcc Pb and O₂ molecules.", "The gap in r²SCAN+rVV10 is typically 20 to 30% too narrow, by our tests.", "With spin–orbit coupling a gap in r²SCAN+rVV10 is usually too narrow, so it needn't be nearer the real one than the gap without."], "structure": {"cell": {"a": 3.489, "b": 6.042, "c": 3.567}, "sites": [["Pb", "2a", 0, 0.2292, 0], ["O", "2a", 0, 0.8657, 0.0882]], "relaxed_in": "r²SCAN+rVV10", "before_relaxation": {"source": "a calculated one from the Alexandria database", "space_group": "Pmn2_1", "cell": {"a": 3.579, "b": 6.387, "c": 3.73}, "sites": [["Pb", "2a", 0, 0.2155, 0], ["O", "2a", 0, 0.8694, 0.1153]]}}, "values": {"formation_energy_eV_per_atom": -1.236, "energy_above_hull_meV_per_atom": 35, "cohesive_energy_eV_per_atom": 4.21, "band_gap_eV": 2.08, "gap_is_direct": false, "least_direct_gap_eV": 2.34, "density_g_per_cm3": 9.86, "volume_Å3_per_atom": 18.8, "magnetic_order": "none", "formation_energy_with_spin_orbit_eV_per_atom": -1.118, "band_gap_with_spin_orbit_eV": 1.88, "least_direct_gap_with_spin_orbit_eV": 2.15, "dimensions_of_bonding": 2, "is_polar": true, "nearest_neighbours_Å": {"Pb–O": 2.22}, "neighbours": {"Pb": "5 O (1 at 2.22, 2 at 2.35 and 2 at 2.79 Å)", "O": "5 Pb (1 at 2.22, 2 at 2.35 and 2 at 2.79 Å)"}, "shortest_distances_of_other_pairs_Å": {"Pb–Pb": 3.49}, "lowest_mixture_of_other_formulas": [{"formula": "Pb5O6", "space_group": "P2_1/c", "share_of_atoms": 0.917, "formation_energy_eV_per_atom": -1.172, "structure_is_by_analogy": true}, {"formula": "Pb", "share_of_atoms": 0.083}], "energy_above_that_mixture_meV_per_atom": -162}, "measured": ["Measured on PbO (litharge (α, tetragonal), P4/nmm): band gap 1.9 eV.", "Measured on PbO (phase not stated): band gap 2.8 eV.", "Measured on PbO (phase not stated): cohesive energy 661.5 kJ/mol (298 K).", "Measured on PbO (phase not stated): cohesive energy 662 kJ/mol, or 3.43 eV per atom (heats of formation).", "Measured on PbO (phase not stated): cohesive energy 662 kJ/mol (heats of formation).", "Measured on PbO (phase not stated): density 9.5 g/cm³ (given as specific gravity).", "Measured on PbO (phase not stated): density 9.14 g/cm³ (298 K).", "Measured on PbO (phase not stated): density 9.6 g/cm³.", "Measured on PbO (α, tetragonal, P4/nmm): formation enthalpy -219 kJ/mol, or -1.13 eV/atom.", "Measured on PbO (α, tetragonal, P4/nmm): formation enthalpy -219 kJ/mol.", "Measured on PbO (phase not stated): formation enthalpy -217.32 kJ/mol, or -1.1262 eV/atom (298.15 K).", "Measured on PbO (P4/nmm): smallest direct gap 2.84 eV (300 K, optical absorption).", "Measured on PbO (P4/nmm): volume 19.68 Å³/atom (77 K, diffraction).", "Measured on PbO (P4/nmm): volume 19.88 Å³/atom (300 K, diffraction).", "Measured on PbO (P4/nmm): volume 19.83 Å³/atom (295 K, diffraction)."], "notes_on_the_results": {"notes": ["Through its 5 O, Pb shares edges with 8 Pb, and corners with 4 Pb (Pb–O–Pb 152°).", "The strongest bonds, judged by their lengths, form layers, and the shortest contact between those is Pb–O at 3.86 Å.", "The crystal lies 35 meV per atom above another structure of this formula, a measured one (COD 9012701) in space group P4/nmm. That structure has a formation energy of −1.271 eV per atom and 19.9 Å³ per atom, and is listed with 4 atoms in its primitive cell. On its own mesh of k-points, that structure's gap is 1.6 eV in r²SCAN+rVV10.", "No moments survive from a start with parallel spins.", "The band gap is indirect, from Γ to a point near k = (0, 0.49, 0.4). The least direct gap lies at a point near k = (0, 0.5, 0.37). Here k is in the reciprocal axes of the conventional cell."]}, "run_times": {"relaxation_and_ground_state": ["The learned potential PET-MAD, first guess at the structure, which DFT may not use (4 atoms): 13 s on 4 vCPUs (Intel Xeon).", "r²SCAN+rVV10 single point, 2 runs (4 atoms): 6 s (72 k-points) and 8 s (120 k-points, spin-polarised) on 4 vCPUs (AMD EPYC).", "r²SCAN+rVV10 relaxation, 2 runs (4 atoms): 13 s (120 k-points, 9 steps) and 17 s (486 k-points, 5 steps) on 4 vCPUs (AMD EPYC).", "r²SCAN+rVV10 single point with band energies, 3 runs (4 atoms, 120 k-points): from 6 s (bands at 32 k-points) to 8 s (bands at 166 k-points) on 4 vCPUs (AMD EPYC), summing to 21 s.", "r²SCAN+rVV10+SOC single point with band energies (4 atoms, 72 k-points, bands at 16 k-points): 11 s on 4 vCPUs (AMD EPYC).", "r²SCAN+rVV10+SOC single point with band energies (4 atoms, 72 k-points, with a search for the band edges over many further k-points): 7 s on 16 vCPUs (AMD EPYC).", "Together these used 7.8 vCPU-minutes."]}}